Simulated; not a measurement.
{"formula": "Th2Cu", "space_group": "I4/mcm", "property": "plasma frequency and Fermi velocity", "method": {"name": "r²SCAN", "program": "The DFT code and BoltzTraP2 26.3.1", "known_error": "In our tests on 28 metals, its plasma frequencies missed the measured ones by 13% in the median and were mostly too high, most of all in the magnets Fe and FeSn, at 1.7 and 2.6 times the measured."}, "notes": ["BoltzTraP2 interpolated the bands from 2393 irreducible k-points. The sums over the Fermi surface are at 300 K, without spin–orbit coupling. The plasma frequency is Drude's, unscreened. All electrons are taken to have one mean free path λ, which isn't calculated. Correlations that make electrons heavier are left out."], "caution": "The crystal's structure or ground state is in some doubt; see the notes after the results.", "structure": {"cell": {"a": 7.317, "c": 5.707}, "sites": [["Th", "8h", 0.1609, 0.6609, 0], ["Cu", "4a", 0, 0, 0.25]], "relaxed_in": "r²SCAN", "starting_structure": "a measured one from the Crystallography Open Database"}, "values": {"plasma_frequency_eV": 4.22, "rms_fermi_velocity_1e5_m_per_s": 3.94, "resistivity_times_mean_free_path_1e-16_ohm_m2": 11.9, "lowest_plasma_frequency_eV": 3.8, "highest_plasma_frequency_eV": 4.95, "resistivity_times_mean_free_path_along_best_axis_1e-16_ohm_m2": 9.44, "resistivity_times_mean_free_path_along_worst_axis_1e-16_ohm_m2": 13.7}, "ground_state": {"method": "r²SCAN", "program": "dft", "energy_above_hull_meV_per_atom": 11, "magnetic_order": "none"}, "notes_on_the_results": {"notes": ["The plasma frequency is 3.80 eV in the ab plane and 4.95 along c, with a root mean square of 4.22. On their own k-mesh, these sums have 1.12 states per eV and atom at the Fermi level.", "The resistivity times λ is 13.7 × 10⁻¹⁶ Ω m² in the ab plane and 9.44 along c, with a harmonic mean of 11.9.", "The remaining notes are on the crystal's structure and ground state.", "Learned potentials relaxed some other structures of this formula and put them higher, and DFT didn't calculate them, so one may still be lower."]}, "run_times": {"this_property": ["r²SCAN single point with band energies, 2 runs (6 atoms, 7×7×7 k-mesh): 15 s (bands at 59 k-points) and 22 s (bands at 138 k-points) on 4 vCPUs (AMD EPYC).", "r²SCAN single point with band energies, 8 runs (6 atoms, 7×7×7 k-mesh): from 10 s (bands at 349 k-points) to 27 s (bands at 1,197 k-points) on 16 vCPUs (AMD EPYC), summing to 2.3 min.", "BoltzTraP2, band interpolation and Boltzmann transport, 5 runs (6 atoms, 6 bands): from 5 s (59 irreducible k-points) to 51 s (2,393 irreducible k-points) on 4 vCPUs (AMD EPYC), summing to 82 s.", "Together these used 44 vCPU-minutes."]}}